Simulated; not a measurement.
{"reaction": "TaBr5 + NH3 → TaBr4(NH2) + HBr", "what": "Exchange of Br in tantalum pentabromide with NH3, in the gas", "ligands": {"NH2": "amido"}, "about": "Each species is calculated as one uncharged molecule in vacuum, in its lowest form found, whatever its form in a real solid, liquid or vapour. Molecules are chosen to fill series, and some have never been made.", "series": ["Exchange of Br in MBr5 with NH3, in the gas", "Exchange of X in TaX5 with NH3, in the gas", "Exchange of Br in TaBr5 with a co-reactant, in the gas"], "method": {"program": "The DFT code, in Gaussian basis sets, with all electrons and scalar relativity (X2C).", "structures": "Shapes, conformers and spins were searched with the learned potential OrbMol-v2. The lowest few of each spin were then relaxed in PBE0-D3(BJ), which also gave the harmonic vibrations. That used x2c-TZVPPall on C and H, and the energies' basis on other atoms.", "energies": "Single points on those structures, each with a search for lower electronic states, in x2c-TZVPPall (quadruple zeta from K on) with added diffuse functions, and with no counterpoise correction. Open shells are unrestricted, and so is a singlet where that lowers it. Each species has the spin that is lowest in ωB97M-V, which is the main method. ωB97M(2) is a double hybrid.", "CCSD(T)": "On restricted Hartree–Fock orbitals, in x2c-TZVPPall, plus MP2's change on going to x2c-QZVPPall with added diffuse functions. Hf to Hg instead have cc-pwCVTZ-PP and cc-pwCVQZ-PP, with core potentials. The valence is correlated, with any shells just under it, and the rest is frozen. It isn't extrapolated to a complete basis.", "thermal_terms": "An ideal gas at 1 bar, of rigid rotors with PBE0-D3(BJ)'s unscaled harmonic vibrations. The entropy of modes under about 100 cm⁻¹ is damped by Grimme's formula. Only one conformer counts, so entropies and free energies of floppy molecules are rough. All the methods share these terms, and the spin–orbit shift.", "charges_and_bond_orders": "Intrinsic charges and spin populations come from the DFT code's own form of intrinsic atomic orbitals, and bond orders are Wiberg–Mayer indices in similar orbitals.", "spin_orbit_coupling": "Its shift is that of self-consistent two-component PBE0, in a triple-zeta basis with spin–orbit core potentials on heavy atoms. A light degenerate radical has its first-order lowering instead, and a free F, Cl or Br atom has its hydride's shift plus that lowering (an atom's from the DFT code's built-in PBE atom)."}, "check_against_measurements": "This reaction counts as unchecked, as the check had too few cases like it. On 30 measured exchange enthalpies (nearly all the mean, per ligand, of replacing all of a centre's halides, methyls or hydrides with HF or water), ωB97M-V is off by a mean of 5 kJ/mol (11%), and passes the marks that were set beforehand.", "check_of_the_search": "Of 139 random reactions that were searched again, with 2.5 times the effort and other random starts, 0 of 263 species and 2 of 32 saddles came out over 4 kJ/mol lower. The largest fall in a barrier was 41 kJ/mol (13%). The reaction enthalpies moved by a mean of 0.1 kJ/mol (0.04%). That leaves out 1 whose repeat hadn't ended.", "products_less_reactants": {"enthalpy_at_298_K_kJ_per_mol": {"ωB97M-V": 10.2, "PBE0-D3(BJ)": 21.5, "r²SCAN-D4": 19.4, "ωB97M(2)": 19.1, "CCSD(T)": 14.7}, "agreement": "The 5 values agree on its sign. They span 11 kJ/mol, or 111% of ωB97M-V's.", "its_parts_kJ_per_mol": {"ωB97M-V electronic energy": 18.9, "spin–orbit shift": 1.1, "PBE0-D3(BJ) zero-point energy": -8.3, "heating to 298 K": -1.6}, "PBE0-D3(BJ)_entropy_at_298_K_J_per_mol_K": 4, "ωB97M-V_Gibbs_energy_at_1_bar_kJ_per_mol": {"298 K": 9, "500 K": 7, "700 K": 4}, "D3(BJ)_dispersion's_part_of_PBE0's_value_kJ_per_mol": 2.0}, "barrier": {"path": "One step, in the reactant's spin, in which one molecule of the co-reactant binds to the centre, and passes a hydrogen to the leaving ligand's donor atom. No other mechanism was searched, and one may be faster. Any complex of the two reactants isn't calculated here. Where a Lewis acid meets a base such as NH3 or H2O, the barrier from their complex can be higher by 100 kJ/mol or more.", "search": "It's the lowest found in 16 tries with the learned potential OrbMol-v2, refined in PBE0-D3(BJ). It was followed downhill to both sides in PBE0-D3(BJ) too.", "check_against_measurements": "This kind of step is unchecked, as the check had no such case. A check on 9 measured activation energies (of β-hydride elimination from alkyls of B, Al and Ga, and of the decay of SiH4, Si2H6 and GeH4) missed its marks, as only 5 gave a saddle in PBE0. With ωB97M-V added for such saddles, 9 of the same cases give one, and ωB97M-V is off by a mean of 10 kJ/mol (6.3%), and most on Si2H6, whose saddle lies under its products. Its changes between like molecules are 83% off, and too few are clear for a verdict.", "from_the_separate_reactants_to_the_saddle_without_tunnelling": {"enthalpy_at_298_K_kJ_per_mol": {"ωB97M-V": 27.4, "PBE0-D3(BJ)": 24.4, "r²SCAN-D4": 21.5, "ωB97M(2)": 31.2, "CCSD(T)": 27.0}, "agreement": "The 5 values agree on its sign. They span 10 kJ/mol, or 35% of ωB97M-V's.", "its_parts_kJ_per_mol": {"ωB97M-V electronic energy": 37.2, "spin–orbit shift": 1.0, "PBE0-D3(BJ) zero-point energy": -5.6, "heating to 298 K": -5.3}, "PBE0-D3(BJ)_entropy_at_298_K_J_per_mol_K": -149, "ωB97M-V_Gibbs_energy_at_1_bar_kJ_per_mol": {"298 K": 72, "500 K": 103, "700 K": 135}, "D3(BJ)_dispersion's_part_of_PBE0's_value_kJ_per_mol": -13.7}, "saddle_in_PBE0-D3(BJ)": {"imaginary_wavenumber_cm⁻¹": 241, "breaking": [{"bond": "N–H", "length_Å": 1.614, "order": 0.21}, {"bond": "Ta–Br", "length_Å": 3.335, "order": 0.14}], "forming": [{"bond": "Br–H", "length_Å": 1.524, "order": 0.71}, {"bond": "Ta–N", "length_Å": 2.037, "order": 0.83}], "moving_hydrogen's_intrinsic_charge_e": 0.18, "centre's_intrinsic_charge_e": 1.21, "atoms_Å": "Ta 0.000 0.000 0.000; Br -1.595 -1.873 -0.032; Br 1.859 -1.135 -0.991; Br 0.916 2.282 -0.082; Br -2.710 1.649 1.029; Br 0.377 -0.198 2.405; N -1.194 0.703 -1.493; H -2.164 1.303 -0.350; H -1.830 0.104 -1.998; H -0.964 1.536 -2.016"}}, "rates": {"method": "Transition-state theory for this one path, with no tunnelling or recrossing, for a free precursor molecule in 100 Pa of the co-reactant. It's capped where the step or its reverse would outrun the collisions of hard spheres 5 Å across. Where the two bind by over about 90 kJ/mol, most of the precursor can be held as their complex, and reacts more slowly than this. It's the forward rate alone, in the high-pressure limit, so a small molecule at a reactor's pressure can be far slower, and a surface far faster. The rates aren't checked against measurements, and an error of 10 kJ/mol changes one 8-fold at 300 °C. The methods share their entropies, whose error can be tenfold too, and isn't in the spread.", "200 °C": {"log10_of_the_rate_per_s": {"ωB97M-V": -1.0, "PBE0-D3(BJ)": -0.6, "r²SCAN-D4": -0.3, "ωB97M(2)": -1.4, "CCSD(T)": -0.9}, "spread_across_methods_in_powers_of_ten": 1.1, "in_ωB97M-V": {"set_by": "the saddle", "ΔH_kJ_per_mol": 28, "log10_of_the_prefactor_of_exp(−ΔH/RT)_per_s": 2.1}}, "300 °C": {"log10_of_the_rate_per_s": {"ωB97M-V": -0.4, "PBE0-D3(BJ)": -0.1, "r²SCAN-D4": 0.2, "ωB97M(2)": -0.7, "CCSD(T)": -0.3}, "spread_across_methods_in_powers_of_ten": 0.9, "in_ωB97M-V": {"set_by": "the saddle", "ΔH_kJ_per_mol": 29, "log10_of_the_prefactor_of_exp(−ΔH/RT)_per_s": 2.3}}, "400 °C": {"log10_of_the_rate_per_s": {"ωB97M-V": 0.0, "PBE0-D3(BJ)": 0.3, "r²SCAN-D4": 0.5, "ωB97M(2)": -0.3, "CCSD(T)": 0.1}, "spread_across_methods_in_powers_of_ten": 0.8, "in_ωB97M-V": {"set_by": "the saddle", "ΔH_kJ_per_mol": 30, "log10_of_the_prefactor_of_exp(−ΔH/RT)_per_s": 2.4}}}, "species": [{"species": "TaBr5", "name": "tantalum pentabromide", "formula": "Br5Ta", "spin": "singlet", "starts_relaxed": {"by the learned potential": 16, "by DFT, until clearly higher": 3}, "in_PBE0-D3(BJ)": {"bonds_to_the_centre": [{"ligand": "Br", "count": 3, "distances_Å": {"Ta–Br": 2.418}, "bond_order": 1.1, "relaxed_force_constant_N_per_m": 194, "ligand's_intrinsic_charge_e": -0.19}, {"ligand": "Br", "count": 2, "distances_Å": {"Ta–Br": 2.469}, "bond_order": 0.98, "relaxed_force_constant_N_per_m": 180, "ligand's_intrinsic_charge_e": -0.26}], "angles_degrees": {"Br–Ta–Br": [90, 120, 180]}, "centre's_charge_e": {"intrinsic": 1.09, "Bader": 2.34}, "dipole_moment_D": 0.0, "highest_filled_level_eV": -8.23, "orbital_gap_eV": 4.51, "zero_point_energy_kJ_per_mol": 11.2, "entropy_at_298_K_J_per_mol_K": 447, "strongest_harmonic_infrared_bands_[cm⁻¹,km/mol]": [[115, 3], [255, 112], [279, 110]], "atoms_Å": "Ta 0.000 0.000 0.000; Br -1.631 -1.268 -1.257; Br 1.809 -1.393 -0.939; Br 1.008 1.970 -0.974; Br -1.809 1.392 0.942; Br 0.621 -0.698 2.230"}}, {"species": "NH3", "name": "ammonia", "formula": "H3N", "smiles": "N", "spin": "singlet"}, {"species": "TaBr4(NH2)", "name": "amidotetrabromotantalum", "formula": "H2Br4NTa", "spin": "singlet", "starts_relaxed": {"by the learned potential": 24, "by DFT, until clearly higher": 3}, "in_PBE0-D3(BJ)": {"bonds_to_the_centre": [{"ligand": "Br", "count": 2, "distances_Å": {"Ta–Br": 2.433}, "bond_order": 1.03, "relaxed_force_constant_N_per_m": 200, "ligand's_intrinsic_charge_e": -0.25}, {"ligand": "Br", "count": 2, "distances_Å": {"Ta–Br": 2.476}, "bond_order": 0.96, "relaxed_force_constant_N_per_m": 174, "ligand's_intrinsic_charge_e": -0.29}, {"ligand": "NH2", "count": 1, "distances_Å": {"Ta–N": 1.942}, "bond_order": 1.17, "relaxed_force_constant_N_per_m": 396, "ligand's_intrinsic_charge_e": -0.17}], "angles_degrees": {"Br–Ta–Br": [92, 121, 171], "Br–Ta–N": [85, 120]}, "centre's_charge_e": {"intrinsic": 1.25, "Bader": 2.46}, "dipole_moment_D": 2.06, "highest_filled_level_eV": -8.14, "orbital_gap_eV": 4.69, "zero_point_energy_kJ_per_mol": 77.6, "entropy_at_298_K_J_per_mol_K": 445, "strongest_harmonic_infrared_bands_[cm⁻¹,km/mol]": [[241, 112], [532, 146], [702, 79], [1529, 94], [3586, 83]], "atoms_Å": "Ta 0.000 0.000 0.000; Br 0.168 0.537 -2.367; Br 2.458 -0.188 0.233; Br -2.429 0.474 0.041; Br -0.339 -2.298 0.725; N 0.141 1.419 1.318; H -0.649 1.937 1.670; H 1.012 1.715 1.729"}}, {"species": "HBr", "name": "hydrogen bromide", "formula": "HBr", "smiles": "Br", "spin": "singlet"}], "run_times": ["search over shapes, conformers and spins, with the learned potential OrbMol-v2, 4 runs (2 to 8 atoms): 10 to 35 s each on 4 vCPUs (AMD EPYC).", "PBE0-D3(BJ) relaxations and vibrations, in the DFT code, 2 runs (6 to 8 atoms): 958 to 1,409 s each on 8 vCPUs (AMD EPYC).", "single points in four functionals, with PBE0's charges and bond orders, in the DFT code, 3 runs (6 to 10 atoms): 97 to 280 s each on 8 vCPUs (AMD EPYC).", "PBE0-D3(BJ) relaxations and vibrations, in the DFT code, 2 runs (2 to 4 atoms): 6 to 7 s each on 4 vCPUs (AMD EPYC).", "single points in four functionals, with PBE0's charges and bond orders, in the DFT code, 2 runs (2 to 4 atoms): 10 to 15 s each on 4 vCPUs (AMD EPYC).", "PBE0 single points without and with spin–orbit coupling, in the DFT code, 3 runs (6 to 10 atoms): 10 to 33 s each on 8 vCPUs (AMD EPYC, Intel Xeon).", "CCSD(T) in a triple-zeta basis, and MP2 in a quadruple-zeta one, in the DFT code, 2 runs (6 to 8 atoms): 249 to 386 s each on 16 vCPUs (AMD EPYC).", "PBE0 single points without and with spin–orbit coupling, in the DFT code, 2 runs (2 to 4 atoms): 3 s each on 4 vCPUs (AMD EPYC).", "CCSD(T) in a triple-zeta basis, and MP2 in a quadruple-zeta one, in the DFT code, 2 runs (2 to 4 atoms): 3 s each on 4 vCPUs (AMD EPYC).", "search for the saddle point, with the learned potential OrbMol-v2 (10 atoms): 155 s on 4 vCPUs (AMD EPYC).", "PBE0-D3(BJ) saddle search and vibrations, in the DFT code (10 atoms): 1,251 s on 8 vCPUs (AMD EPYC).", "CCSD(T) in a triple-zeta basis, and MP2 in a quadruple-zeta one, in the DFT code (10 atoms): 22 s on one H200."]}